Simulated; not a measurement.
{"formula": "Sc4CoNi2", "space_group": "R-3m", "property": "magnetic moments under pressure", "method": {"name": "r²SCAN, from cells of slightly less and more volume with the shape and atoms relaxed, at 0 K", "program": "dft", "known_error": "In our tests of r²SCAN on three strongly magnetic metals, the net moment's fall with pressure was within 12% of the measured one in two of them, but three times too small in YFe₂, and in 29 crystals whose d ln m/d ln V was 1 or more, another meta-GGA found no magnetic order in half, and typically differed by a factor of two in the rest."}, "notes": ["The remaining notes are on the crystal's structure and ground state.", "r²SCAN puts the magnetic metals Cr, Fe and Co too low in energy beside many of their compounds, so one that has been made can seem unstable, most of all where that element is among its competing phases.", "A non-collinear magnetic order, of which none was calculated, may be lower.", "r²SCAN can give a metal moments that are too large, or that the real one lacks, and can choose the wrong order."], "values": {"log_moment_slope_with_log_volume": 3.43, "hydrostatic_bulk_modulus_GPa": 88.5}, "structure": {"cell": {"a": 4.41, "c": 21.684}, "sites": [["Sc", "6c", 0, 0, 0.1247], ["Sc", "6c", 0, 0, 0.3763], ["Co", "3a", 0, 0, 0], ["Ni", "6c", 0, 0, 0.254]], "relaxed_in": "r²SCAN", "starting_structure": "a calculated one from the Alexandria database"}, "ground_state": {"method": "r²SCAN", "program": "dft", "energy_above_hull_meV_per_atom": 55, "magnetic_order": "antiferromagnetic"}, "notes_on_the_results": {"notes": ["With 2% less and more volume (steps of 0.02 in ln V), and the shape and atoms relaxed, in the same magnetic order, the pressure changes by +1.84 and −1.70 GPa, which is a bulk modulus of 88.5 GPa. Each 1% of volume changes a by 0.30% and c by 0.39%.", "The integral of the spin density's size, which is 0.28 μB per atom, changes by −7.17% when squeezed and by +6.54% when stretched, so d ln m/d ln V is 3.43."]}, "run_times": {"this_property": ["r²SCAN relaxation in a fixed cell, 7 runs (14 atoms, 384 k-points, spin-polarised): from 37 s (3 steps) to 2.8 min (4 steps) on 16 vCPUs, summing to 8.4 min."]}}